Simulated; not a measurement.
{"formula": "As2Se3", "space_group": "P-31c", "property": "band gap", "method": {"name": "HSE06, without phonons or spin–orbit coupling", "program": "dft", "known_error": "In our tests HSE06 closed several narrow gaps, of up to 0.3 eV, and an optical one of 0.75 eV. A zero can also be false where the real crystal has a lower symmetry."}, "notes": ["The calculation keeps the crystal's symmetry, so it could miss a gap that needs orbitals or charges to order, or atoms to pair."], "caution": "The crystal's structure or ground state is in some doubt; see the notes after the results.", "values": {"band_gap_eV": 0.0}, "measured": ["Measured on As2Se3 (amorphous): optical gap 1.8 eV (approximate).", "Measured on As2Se3 (amorphous): optical gap 1.8 eV (300 K, optical absorption)."], "structure": {"cell": {"a": 6.544, "c": 13.084}, "sites": [["As", "2b", 0, 0, 0], ["As", "2c", "1/3", "2/3", 0.25], ["As", "4f", "1/3", "2/3", 0.4983], ["Se", "12i", 0.0201, 0.341, 0.1216]], "relaxed_in": "r²SCAN+rVV10", "starting_structure": "a calculated one from the Open Quantum Materials Database"}, "ground_state": {"method": "r²SCAN+rVV10", "program": "dft", "energy_above_hull_meV_per_atom": 120, "band_gap_eV": 0.0, "magnetic_order": "none"}, "notes_on_the_results": {"notes": ["The valence and conduction bands overlap, by at least 0.17 eV.", "The remaining notes are on the crystal's structure and ground state.", "The crystal lies 120 meV per atom above another structure of this formula, a measured one (COD 9011471) in space group P2_1/c, whose strongest bonds, judged by their lengths, form layers."]}, "run_times": {"this_property": ["HSE06 single point with band energies (20 atoms, 32 k-points, bands at 1 k-point): 2.6 min on 16 vCPUs (AMD EPYC)."]}}